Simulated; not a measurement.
{"formula": "ThHfN2Te", "space_group": "P2_1/m", "property": "refractive index and optical absorption", "method": {"name": "r²SCAN by independent particles, moved to HSE06's gap, without excitons, local fields, phonons or spin–orbit coupling", "program": "dft", "known_error": "In our tests on 54 crystals with direct gaps over 1.2 eV, it missed the refractive index measured below the gap by 3% on average, while Abbe numbers were about a quarter too high, and absorption near the edge was often only half the measured."}, "notes": ["If p, d or f levels of Te form a band edge, spin–orbit coupling mixes them, which can brighten a weak or forbidden transition, though not one that parity forbids, and can shrink the spread between polarisations.", "The onsets share the error of HSE06's gap. In our tests on 150 semiconductors to which it gave 1 to 4 eV, HSE06 missed the measured gap by 0.3 eV on average, and was up to about 1 eV too narrow in ionic ones.", "The remaining notes are on the crystal's structure and ground state.", "The gap in r²SCAN is typically 20 to 30% too narrow, by our tests."], "caution": "Some of these results are doubtful; see the notes after them.", "values": {"refractive_index_at_long_wavelengths": 2.78, "electronic_permittivity": 7.72, "refractive_index_at_589_nm": 3.03, "refractive_index_at_589_nm_by_polarisation": {"at 12° from a": 2.92, "along b": 3.01, "at 11° from c": 3.17}, "birefringence_at_long_wavelengths": 0.18, "birefringence_at_589_nm": 0.25, "abbe_number": null, "onset_of_direct_absorption_at_1_per_μm_eV": 2.78, "onset_above_band_gap_eV": 0.74, "onset_of_direct_absorption_at_10_per_μm_eV": 3.11, "direct_absorption_at_589_nm_per_μm": 0, "efficiency_of_an_ideal_solar_cell_0.5_μm_thick_by_direct_absorption_percent": 7.4}, "structure": {"cell": {"a": 7.173, "b": 4.159, "c": 7.776, "beta": 113.16}, "sites": [["Th", "2e", 0.1731, 0.25, 0.4361], ["Hf", "2e", 0.1249, 0.25, 0.9285], ["N", "2e", 0.9708, 0.25, 0.1031], ["N", "2e", 0.9891, 0.25, 0.6321], ["Te", "2e", 0.5174, 0.25, 0.2401]], "relaxed_in": "r²SCAN", "starting_structure": "a calculated one from the Alexandria database"}, "ground_state": {"method": "r²SCAN", "program": "dft", "energy_above_hull_meV_per_atom": 14, "magnetic_order": "none"}, "notes_on_the_results": {"notes": ["Every transition is moved up by 0.38 eV, which makes the least direct gap 2.35 eV, as in HSE06. The band gap in HSE06 is 2.04 eV, and without phonons nothing is absorbed between the two.", "The transition across r²SCAN's least direct gap, at Γ, is forbidden or nearly so: its Kane energy 2|p|²/m is under 0.01 eV. The first transition at that point whose mean Kane energy is 1 eV or more lies 1.30 eV higher.", "Direct absorption that is under 1 per μm, but can still matter in a thick piece, begins at the least direct gap of 2.35 eV.", "Some polarisation reaches 1 per μm at 2.48 eV, and at 3.08 eV all of them do, a spread of 0.60 eV. The first polarisation lies along b and the last at 10° from a, 90° apart.", "Up to 9 eV, the mean ε₂, smoothed by 0.1 eV, has a peak of 12 at 4.3 eV.", "The mean index rises by 0.2568 from 656 to 486 nm, for an Abbe number of 7.9, which doesn't count, since the crystal absorbs at or near those wavelengths.", "Sunlight (AM1.5G) offers 13.6 mA/cm² above the band gap of 2.04 eV, of which a film 500 nm thick on a mirror, with no reflection at its front, absorbs 4.7 by direct transitions. With only the radiative loss of a perfect absorber with that gap, a film's efficiency would be 7.4%. With so indirect a gap a real film also absorbs with a phonon's help, as silicon does, and could be far more efficient.", "Spin–orbit coupling, which is left out, narrows the least direct gap by 0.10 eV, and may move the onsets by as much."]}, "run_times": {"this_property": ["HSE06 single point with band energies (10 atoms, 50 k-points, bands at 6 k-points): 22 s on 16 vCPUs (Intel Xeon).", "r²SCAN single point with independent-particle optics (10 atoms, 96 k-points, 48-point k-mesh for the optics, 139 bands, k·p interpolation between the k-points): 90 s on 4 vCPUs (Intel Xeon).", "r²SCAN single point with independent-particle optics (10 atoms, 96 k-points, 1 k-point for the optics, 51 empty bands): 34 s on 4 vCPUs (Intel Xeon).", "Together these used 14 vCPU-minutes."]}}